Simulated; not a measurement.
{"formula": "K3BaAc2O6", "space_group": "C2/m", "property": "magnetic ground state among collinear orders", "method": {"name": "r²SCAN", "program": "dft", "known_error": "On oxides and halides that come out as metals without a U in our tests, it told rightly whether a magnet has a net moment or is an antiferromagnet in 25 of 44, and gave moments to 32 of 38 that have no magnetic order."}, "notes": ["The moments are spins alone, and a site's is that within a sphere whose radius is about 0.4 of its atom's shortest bond.", "A label such as O1 counts that element's sites, in the structure's order.", "The values with spin–orbit coupling rest on a further run, with no atom moved and the spins started along c. All the others leave it out.", "r²SCAN can give a metal moments that are too large, or that the real one lacks, and can choose the wrong order."], "caution": "Some of these results are doubtful; see the notes after them.", "structure": {"cell": {"a": 6.64, "b": 11.705, "c": 6.623, "beta": 108.57}, "sites": [["K", "2a", 0, 0, 0], ["K", "4g", 0, 0.3358, 0], ["Ba", "2d", 0, 0.5, 0.5], ["Ac", "4h", 0, 0.1646, 0.5], ["O", "4i", 0.2146, 0, 0.7049], ["O", "8j", 0.2515, 0.3235, 0.7055]], "relaxed_in": "r²SCAN", "starting_structure": "a calculated one from the Alexandria database"}, "values": {"magnetic_order": "ferromagnetic", "kind_of_order_is_decided_in_this_method": false, "net_moment_μB_per_formula_unit": 1.0, "magnetisation_T": 0.048, "site_moments_μB": {"O1": 0.08, "O2": 0.2}, "spin_polarisation_at_fermi_level_percent": -100, "whole_band_gap_of_the_insulating_spin_eV": 4.15, "with_spin_orbit": {"sizes_of_spin_moments_μB": {"O": {"from": 0.05, "to": 0.16}}, "net_spin_moment_μB_per_formula_unit": 0.79}, "without_it_on_the_same_k_points": {"sizes_of_spin_moments_μB": {"O": {"from": 0.08, "to": 0.2}}, "net_spin_moment_μB_per_formula_unit": 1.0}, "list_of_orders": [{"order": "parallel spins", "energy_meV_per_magnetic_atom": 0}, {"order": "spins opposed in none of the O2–O2 pairs at 3.21 Å, none at 4.13 Å and all at 4.23 Å", "energy_meV_per_magnetic_atom": 1.7}, {"order": "spins opposed in none of the O2–O2 pairs at 3.21 Å, all at 4.13 Å and none at 4.23 Å", "energy_meV_per_magnetic_atom": 2.3}, {"order": "spins opposed in none of the O2–O2 pairs at 3.21 Å, all at 4.13 Å and all at 4.23 Å", "energy_meV_per_magnetic_atom": 3.8}, {"order": "spins opposed in all of the O2–O2 pairs at 3.21 Å, none at 4.13 Å and none at 4.23 Å", "energy_meV_per_magnetic_atom": 6.6}]}, "ground_state": {"method": "r²SCAN", "program": "dft", "energy_above_hull_meV_per_atom": 49}, "notes_on_the_results": {"notes": ["By their coarse meshes of k-points, the list's energies can be several meV off.", "The polarisation is averaged over about 0.1 eV, and is negative since it favours the minority spin.", "The magnetic order is undecided, since the lowest states are too close to rank with confidence. One of them has opposed spins and no net moment, and the values are for another.", "This is the lowest state found from 19 collinear starts. The list's distances and energies, per magnetic atom, are from rougher runs with fewer k-points, on the structure relaxed from parallel spins. With the full k-points, and relaxed only where that promised a gain, the best other state lies 1.5 meV per magnetic atom higher. The list leaves out further states, from +3.8 up. The atoms that count as magnetic here are 2/3 of the O.", "The ground state's Fermi level lies about 0.3 eV below a gap of about 3.7 eV, with 1 hole between them for every 12 atoms. It is a half-metal, with its gap in the majority spin. The crystal's carriers and moments are those of holes in its anions' p bands. A functional without exact exchange spreads such holes too far, and so can a hybrid on the same symmetric structure. A real crystal would probably trap them, on single anions or in bonds between two, and not be a magnetic metal."]}}